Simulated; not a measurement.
{"formula": "Sc2PuCl6", "space_group": "C2/m", "property": "Bader charges", "method": {"name": "r²SCAN+rVV10, with Bader's analysis of the density", "program": "our DFT code", "known_error": "In our tests on over 100 crystals, our DFT code's and VASP's mean charges of an element differed by 0.01 e in the median, and by about 0.3 e at most, in perchlorates, where our DFT code's match a calculation with all the electrons."}, "notes": ["A Bader charge is not an oxidation state: in a salt it's usually smaller, and in an alloy it also counts how the atoms share the space.", "Our own script averages the atoms' charges, and gives any maximum of the density on a bond between two like atoms of a non-metal or metalloid to those atoms.", "The values leave out spin–orbit coupling.", "The remaining notes are on the crystal's structure and ground state.", "A partly filled 5f shell has several states in r²SCAN, and a calculation can end in one that is up to 0.1 eV per atom above the lowest, with another gap and another ranking of the magnetic orders.", "r²SCAN puts the filled 5f levels of plutonium too high and the empty ones too low, so the real gap may be much wider than r²SCAN's, as it was by 1.5 to 2 eV in our tests of three dioxides.", "r²SCAN+rVV10 can choose the wrong magnetic order, or give one to a crystal that really has none."], "caution": "The crystal's structure or ground state is in some doubt; see the notes after the results.", "structure": {"cell": {"a": 14.366, "b": 3.59, "c": 9.028, "beta": 110.57}, "sites": [["Sc", "4i", 0.3465, 0, 0.6909], ["Pu", "2a", 0, 0, 0], ["Cl", "4i", 0.0293, 0, 0.3275], ["Cl", "4i", 0.2921, 0, 0.3745], ["Cl", "4i", 0.3439, 0, 0.97]], "relaxed_in": "r²SCAN+rVV10", "starting_structure": "a calculated one from the Alexandria database"}, "values": {"mean_charges_e": {"Sc": 1.67, "Pu": 1.25, "Cl": -0.76}, "mean_basin_volumes_Å3": {"Sc": 11.3, "Pu": 22.7, "Cl": 28.7}}, "ground_state": {"method": "r²SCAN+rVV10", "program": "our DFT code", "energy_above_hull_meV_per_atom": 58, "magnetic_order": "antiferromagnetic"}, "notes_on_the_results": {"notes": ["The remaining notes are on the crystal's structure and ground state.", "The ground state's moments on plutonium are the spins alone, without the orbital moments that spin–orbit coupling brings. The real moments on plutonium, and their order, may be quite different, or they may vanish."]}, "run_times": {"this_property": ["Our DFT code, r²SCAN+rVV10 single point with Bader charges (18 atoms, 108 k-points, spin-polarised): 54 s on 16 vCPUs (Intel Xeon)."]}}